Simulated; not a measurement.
{"formula": "FeBe2", "space_group": "P6_3/mmc", "property": "electric field gradients and quadrupole couplings", "method": {"name": "r²SCAN", "program": "dft", "known_error": "In our tests on 74 crystals, none a known magnet or with a U, 83 quadrupole couplings lay typically 10% from the measured ones, but small ones can be far off, and in four salts with nearly degenerate d orbitals Fe's Mössbauer splittings were mostly 1.6 to 3 times too large."}, "notes": ["The gradients are for atoms at rest. Vzz is the tensor's principal value of largest size. A coupling is the size of eQVzz/h, for the isotope's tabulated quadrupole moment Q (Stone, IAEA, INDC(NDS)-0833, 2021). A site's number counts its element's sites in the structure's order.", "The gradients are those of the magnetic state, whose order, uneven filling of the orbitals or slight distortion can give a site a gradient or an asymmetry that the structure's symmetry forbids. Where it makes a site's atoms differ, the largest is given. An NQR line leaves out the hyperfine field of that order, which would split it.", "The remaining notes are on the crystal's structure and ground state.", "r²SCAN can give a metal moments that are too large, or that the real one lacks, and can choose the wrong order."], "caution": "Some of these results are doubtful; see the notes after them.", "values": {"sites": {"Fe": {"Vzz_1e21_V_per_m2": -0.4, "asymmetry": 0.0}, "Be1": {"Vzz_1e21_V_per_m2": 0.04, "asymmetry": 0.0, "Vzz_axis": "along c", "isotope": "9Be", "quadrupole_coupling_size_MHz": 0.052, "highest_NQR_line_MHz": 0.026}, "Be2": {"Vzz_1e21_V_per_m2": -0.07, "asymmetry": 0.25, "Vzz_axis": "at right angles to c", "isotope": "9Be", "quadrupole_coupling_size_MHz": 0.092, "highest_NQR_line_MHz": 0.047}}}, "structure": {"cell": {"a": 4.191, "c": 6.798}, "sites": [["Fe", "4f", "1/3", "2/3", 0.0616], ["Be", "2a", 0, 0, 0], ["Be", "6h", 0.8296, 0.6592, 0.25]], "relaxed_in": "r²SCAN", "starting_structure": "a measured one from the Crystallography Open Database"}, "ground_state": {"method": "r²SCAN", "program": "dft", "energy_above_hull_meV_per_atom": 0, "magnetic_order": "ferromagnetic"}, "notes_on_the_results": {"notes": ["At Fe, a coarser mesh of k-points may change the gradient by up to a quarter, or by 0.04 × 10²¹ V/m² where it is small."]}, "run_times": {"this_property": ["r²SCAN single point with electric field gradients, 2 runs (12 atoms, spin-polarised): 14 s (1,152 k-points) and 63 s (2,250 k-points) on 16 vCPUs."]}}